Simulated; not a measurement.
{"formula": "Y2IrAu3Ga4", "space_group": "P-4m2", "property": "optical response and colour of a metal", "method": {"name": "r²SCAN", "program": "dft", "known_error": "In our tests on 21 metals, its reflectance near 633 nm missed the measured one by 4 percentage points in the median, but by 19 to 28 in copper, TiN and AuAl₂, and in an earlier test by 38 in VN."}, "notes": ["The spectrum is that of independent particles, without local fields or spin–orbit coupling. The free electrons' damping isn't calculated, but taken as 0.1 eV. The transitions between bands are smeared by 0.1 eV, and their lifetimes, which would smooth peaks and dips, are left out.", "A reflectance is a flat surface's at normal incidence, and the colour is that of its mirror reflection in daylight. They and ε are means over polarisations. The film is free-standing and has that mean ε, and the sunlight is AM1.5G. The sphere is far smaller than the wavelength, and a value for a range is a mean over photon energy.", "r²SCAN puts the filled d bands of Au too high, so any transitions from them begin too low, in a true metal by some tenths of an eV.", "The lowest plasmon is taken as the first energy at which ε₁ rises through zero with an ε₂ under 2, or under 5 if that zero is sharp. The strongest peak of energy loss can lie far higher. Over 8 eV ε₁ often grazes zero, so the plasmon can be many eV wide, and another zero could have counted. Its energy hasn't been tested against measurement."], "structure": {"cell": {"a": 4.13, "c": 11.083}, "sites": [["Y", "2g", 0, 0.5, 0.2408], ["Ir", "1a", 0, 0, 0], ["Au", "1b", 0.5, 0.5, 0], ["Au", "2g", 0, 0.5, 0.6437], ["Ga", "1c", 0.5, 0.5, 0.5], ["Ga", "1d", 0, 0, 0.5], ["Ga", "2g", 0, 0.5, 0.8676]], "relaxed_in": "r²SCAN", "starting_structure": "a calculated one from the Alexandria database"}, "values": {"unscreened_plasma_energy_of_free_electrons_eV": 4.65, "least_unscreened_plasma_energy_over_polarisations_eV": 4.55, "polarisation_of_plasmon_and_onset": "none, as they are those of the mean ε", "lowest_plasmon_eV": 14.2, "interband_onset_eV": null, "reflectance_percent": {"450 nm": 46, "550 nm": 52, "633 nm": 56, "650 nm": 57}, "permittivity_at_633_nm": {"ε1": -3.5, "ε2": 16}, "interband_ε2": {"0.5 eV": 61, "0.75 eV": 37, "1 eV": 32, "1.25 eV": 24, "1.5 eV": 19, "2 eV": 15, "3 eV": 12, "5 eV": 6.8}, "plasmonic_quality_−ε1/ε2_at_633_nm": 0.22, "colour_CIELAB": {"L*": 77, "a*": 0, "b*": 6, "C*": 6}, "sunlight_absorbed_by_an_opaque_piece_percent": 40, "daylight_through_a_10_nm_film_percent": 29, "width_of_hyperbolic_range_eV": 0.0, "absorption_of_a_small_sphere_in_water_um2_per_um3": {"400 to 700 nm": 18, "700 to 1350 nm": 5.9}, "mean_interband_ε2_from_800_to_2500_nm": 32}, "ground_state": {"method": "r²SCAN", "program": "dft", "energy_above_hull_meV_per_atom": 67, "magnetic_order": "none"}, "notes_on_the_results": {"notes": ["The free electrons' plasma energy is 4.65 eV (4.7 across c and 4.6 along c). The mean ε₁ first rises through zero at 2.89 eV, but with an ε₂ of 12 that is too damped to count as a plasmon. The lowest zero that is sharp, or has little loss, is the plasmon at 14.20 eV.", "The mean ε₂ of the transitions between bands is already over 1 at 0.3 eV, the lowest energy that is looked at, so no onset is given. A clear window, in which it stays under 1 just above the plasmon, is looked for only where the plasmon lies under 5 eV.", "At 633 nm, depending on the polarisation, it reflects 55% across c and 58% along c, a contrast of 3 points.", "The absorption of a small sphere of it in water has no strong, clear peak between 0.5 and 5 eV, but rises to 68 μm² per μm³ by 5 eV. The sphere's plasmon needs ε₁ near −3.5 and a small ε₂.", "From 2.33 eV to 3.91 eV, ε₁ is negative for one polarisation and positive for another. But to count as hyperbolic it has to be larger in size than ε₂ in both, and no such range is 0.05 eV wide. Within that stretch it comes nearest at 2.55 eV, where ε is −2.8 + 13i across c and 2.3 + 11i along c."]}, "run_times": {"this_property": ["r²SCAN single point with independent-particle optics (10 atoms, 324 k-points, 162-point k-mesh for the optics, 148 bands, k·p interpolation between the k-points): 3.3 min on 4 vCPUs (Intel Xeon)."]}}